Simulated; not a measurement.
{"material": "amorphous SiO₂/largely crystalline HfO₂ with an oxide layer of 75% Sc and 25% V", "family": "dipole layers between amorphous silica and largely crystalline hafnia", "design": {"dopant": "V", "codopant": "Sc", "share": 75}, "added_cations_1e14_per_cm2": {"Sc": 5.44, "V": 1.81}, "method": "Learned potentials made this structure. NEP89 quenched the two films, and PET-MAD relaxed them, and then, with every mass set to 25 u, melted the middle of the stack at 5000 K, held it at 3200 K for 4.5 ps, cooled it to 1400 K in 9 ps and then to 100 K, and relaxed it. r²SCAN at 500 eV (PAW, Γ point, dipole correction) then relaxed it for up to 12 steps, towards 0.12 eV/Å. Atoms tagged 0 stayed where the potentials put them, and those tagged 2 moved as one body. The undoped stacks' and crystalline oxides' values were calculated beforehand in the DFT code, with the same PAW files. A threshold shift is the vacuum step of a blank, which is the same stack with a layer of HfO₂, less this stack's.", "check_against_measurements": "This method missed its check: for six elements, differences between mean shifts were 0.32 V off, where 0.25 was allowed and predicting no change gives 0.44. That supports a large change's direction, and not its size. The other quantities are unchecked. Measured with Sc alone, in other stacks: −0.05 V for a whole film of its oxide, with fixed charge taken out (Adachi et al., ECS Transactions 11(4), 157, 2007). No measured shift was compared for V.", "limits": "There is no silicon channel, gate metal or fixed charge, and the layer was put at the interface by hand. The potentials have no explicit long-range electrostatics. PET-MAD's energies favour large dipoles more than r²SCAN's do, so it probably exaggerates differences between layers. The slab's free faces can set its gap. The melt's height is fixed by an assumed volume for each oxide, which the added thickness mostly repeats.", "note": "This is one small glass. Its step scatters from glass to glass by 0.6 to 1.2 V, depending on the layer, so only the mean of many is a prediction. A state's shares are as the DFT code divides it among the atoms, and another division would give other shares.", "zero_of_the_shifts": "The blank only adds HfO₂ to HfO₂, which should shift nothing, yet its vacuum step lies 0.26 ± 0.05 V from that of the stack with no layer, for an unknown cause. So the zero of these shifts is unsure by about that much, and those from the blank were mostly more negative than the measured ones. This layer's mean shift is negative from the blank and positive from the stack with no layer, so the calculation doesn't show which way it moves a threshold.", "threshold_shift_of_all_cells_V": {"mean": -0.195, "standard_error": 0.083, "cells": 126, "mean_from_the_stack_with_no_layer": 0.074}, "r2SCAN": {"vacuum_step_hafnia_less_silica_eV": -1.738, "slab_gap_eV": 3.115, "highest_filled_state_shares": {"Si": 0.04, "O": 0.94, "Hf": 0.0, "Sc": 0.01, "V": 0.0}, "lowest_empty_state_shares": {"Si": 0.0, "O": 0.27, "Hf": 0.04, "Sc": 0.03, "V": 0.66}, "threshold_shift_V": 0.122, "largest_force_left_eV_per_angstrom": 0.096, "dopants": {"Sc": {"effective_coordination_number": 4.5, "oxygen_bond_angstrom": 2.043, "share_of_its_oxygens_on_Si": 0.29, "share_of_its_oxygens_on_Hf": 0.62}, "V": {"effective_coordination_number": 3.69, "oxygen_bond_angstrom": 1.702, "share_of_its_oxygens_on_Si": 0.12, "share_of_its_oxygens_on_Hf": 0.5}}, "Si_O_Si_bridges": 44, "oxygens_on_one_Si": 8, "O_O_bonds": 0}, "structure_from_the_learned_potentials": {"cell_angstrom": [10.5, 10.5, 29.0], "elements": "Si O Si O O O O O O Si O O O O Si Si O Si O Si O O O O Si O Si Si O O Si O O Si Si Si O O O Si O Si O O O Si Si Si Si O O O O O O O O O O O Si Si O O Si O O Si O O O O Hf O O O O O O O O O O O Hf Hf Hf O Hf O O O O O Hf Hf O O Hf O Hf O O O Hf O O O O Hf Hf O O Hf O O O O Hf Hf O O Hf Hf O O Hf O O Hf O O O Hf Hf O O O Hf O Hf O Hf O O O Sc O O O O Sc O O Sc O Sc O Sc O V V Sc O O O", "tags": "1110101011001010111000011000011000001001101011011110011011100010000111001111212221121112122211122121222212112221222121112112111221111221122122221111111111111111111111", "positions_angstrom": [[4.645, 7.547, 11.99], [0.007, 1.048, 10.431], [3.031, 9.862, 11.527], [9.895, 1.526, 6.277], [6.726, 3.055, 12.843], [2.95, 8.216, 5.555], [3.76, 8.817, 12.536], [3.954, 6.67, 8.98], [9.3, 3.348, 12.115], [10.37, 3.218, 13.343], [7.539, 0.433, 5.509], [5.524, 9.154, 5.48], [0.784, 7.304, 12.186], [8.316, 4.594, 7.921], [7.994, 9.552, 11.625], [4.426, 3.384, 8.803], [3.8, 0.791, 11.577], [7.196, 4.61, 9.062], [2.082, 2.497, 10.509], [0.412, 2.685, 6.82], [1.203, 8.597, 7.466], [1.874, 0.763, 8.445], [1.94, 2.366, 6.404], [7.211, 6.111, 9.717], [8.109, 6.426, 11.024], [10.326, 4.081, 6.255], [7.068, 9.426, 5.95], [8.041, 10.284, 8.55], [0.317, 2.795, 8.449], [5.244, 8.093, 10.526], [0.204, 0.521, 11.962], [9.375, 7.399, 7.501], [2.1, 6.208, 7.05], [9.219, 7.242, 5.883], [4.06, 9.236, 6.21], [2.875, 1.327, 7.255], [0.356, 1.652, 13.113], [3.12, 4.274, 8.475], [8.546, 5.795, 5.558], [7.78, 3.718, 11.831], [3.891, 6.138, 12.036], [1.636, 7.568, 6.277], [8.075, 7.932, 11.548], [5.764, 4.244, 8.45], [7.533, 3.557, 10.251], [3.485, 2.393, 11.358], [8.265, 1.59, 6.386], [4.17, 8.255, 9.266], [0.468, 6.832, 10.658], [4.615, 2.956, 10.334], [7.68, 10.131, 10.124], [0.289, 7.352, 5.35], [3.415, 0.221, 6.211], [9.619, 5.931, 10.743], [3.027, 9.153, 10.037], [9.588, 9.929, 8.214], [7.542, 5.361, 12.172], [5.625, 10.439, 14.994], [9.401, 10.1, 12.204], [7.849, 1.303, 7.964], [10.303, 8.498, 8.264], [2.657, 5.803, 8.524], [1.548, 6.044, 9.728], [7.112, 9.356, 7.582], [8.732, 4.411, 6.377], [4.313, 8.902, 7.761], [8.168, 8.371, 5.349], [1.07, 1.782, 9.466], [1.519, 10.09, 12.02], [0.035, 8.16, 9.817], [4.19, 2.051, 7.9], [7.878, 3.098, 5.884], [6.406, 8.575, 14.633], [7.752, 5.275, 19.996], [8.094, 8.67, 15.799], [9.852, 6.651, 14.661], [0.765, 4.186, 23.65], [6.936, 6.303, 15.261], [4.266, 4.187, 23.65], [0.766, 9.436, 23.651], [9.518, 1.777, 21.641], [2.87, 6.421, 17.541], [8.849, 4.687, 17.163], [7.766, 9.434, 23.65], [5.946, 8.172, 19.542], [8.414, 2.912, 16.242], [5.924, 4.626, 19.192], [4.267, 9.435, 23.65], [9.686, 8.432, 19.487], [6.017, 9.752, 21.831], [6.015, 1.779, 21.641], [9.517, 9.752, 21.83], [9.512, 6.932, 18.206], [2.849, 9.922, 17.397], [2.785, 3.151, 19.94], [2.515, 8.285, 23.221], [4.263, 6.995, 23.588], [5.929, 6.574, 18.346], [9.517, 3.035, 23.223], [4.706, 3.002, 19.766], [4.267, 5.62, 22.12], [7.768, 4.186, 23.651], [7.769, 6.994, 23.591], [4.268, 1.745, 23.597], [9.531, 5.009, 19.1], [2.516, 4.504, 21.832], [3.894, 8.379, 19.638], [5.853, 7.343, 13.088], [9.517, 4.499, 21.828], [6.017, 3.035, 23.224], [9.517, 8.284, 23.222], [8.267, 0.955, 15.073], [0.766, 6.993, 23.595], [4.268, 0.373, 22.125], [2.511, 7.031, 21.637], [4.046, 5.411, 20.018], [0.767, 1.744, 23.596], [7.814, 8.439, 20.053], [9.436, 10.142, 16.047], [2.518, 10.149, 19.254], [2.518, 1.782, 21.642], [7.008, 2.976, 18.525], [9.616, 1.335, 19.242], [2.516, 3.037, 23.225], [1.256, 8.405, 19.478], [10.229, 3.189, 19.299], [2.56, 6.852, 19.385], [6.018, 4.503, 21.832], [6.017, 7.028, 21.639], [5.97, 1.318, 19.318], [7.826, 0.747, 19.979], [4.884, 4.368, 17.387], [0.904, 5.551, 19.939], [7.768, 0.37, 22.123], [0.766, 5.622, 22.121], [3.662, 2.661, 15.489], [6.472, 2.938, 15.461], [7.766, 1.744, 23.593], [0.768, 0.372, 22.124], [0.619, 0.294, 20.045], [7.769, 5.619, 22.121], [9.52, 7.028, 21.639], [6.016, 8.285, 23.221], [2.518, 9.756, 21.833], [9.496, 3.368, 14.718], [5.041, 1.501, 17.424], [6.063, 5.312, 13.802], [1.015, 4.303, 13.308], [5.024, 8.168, 15.977], [5.962, 9.836, 18.401], [4.379, 5.277, 14.765], [4.67, 10.014, 16.789], [0.246, 9.168, 14.849], [4.236, 0.45, 20.089], [2.862, 4.987, 13.376], [6.949, 9.954, 12.813], [8.649, 6.586, 16.247], [9.576, 9.791, 18.059], [6.679, 1.25, 13.929], [2.286, 1.795, 18.798], [0.601, 7.599, 14.004], [4.931, 2.902, 16.405], [4.525, 6.291, 16.562], [9.501, 1.564, 17.197], [1.977, 6.929, 14.528], [3.534, 3.258, 12.676]]}, "structure_after_r2SCAN": {"cell_angstrom": [10.5, 10.5, 29.0], "elements": "Si O Si O O O O O O Si O O O O Si Si O Si O Si O O O O Si O Si Si O O Si O O Si Si Si O O O Si O Si O O O Si Si Si Si O O O O O O O O O O O Si Si O O Si O O Si O O O O Hf O O O O O O O O O O O Hf Hf Hf O Hf O O O O O Hf Hf O O Hf O Hf O O O Hf O O O O Hf Hf O O Hf O O O O Hf Hf O O Hf Hf O O Hf O O Hf O O O Hf Hf O O O Hf O Hf O Hf O O O Sc O O O O Sc O O Sc O Sc O Sc O V V Sc O O O", "tags": "1110101011001010111000011000011000001001101011011110011011100010000111001111212221121112122211122121222212112221222121112112111221111221122122221111111111111111111111", "positions_angstrom": [[4.65, 7.435, 11.882], [0.043, 0.98, 10.425], [3.071, 9.792, 11.522], [9.895, 1.526, 6.277], [6.751, 2.906, 12.706], [2.95, 8.216, 5.555], [3.819, 8.722, 12.495], [3.954, 6.67, 8.98], [9.356, 3.164, 11.989], [10.348, 3.07, 13.287], [7.539, 0.433, 5.509], [5.524, 9.154, 5.48], [0.836, 7.19, 12.124], [8.316, 4.594, 7.921], [8.034, 9.428, 11.568], [4.426, 3.384, 8.803], [3.836, 0.728, 11.574], [7.199, 4.568, 9.048], [2.1, 2.457, 10.509], [0.412, 2.685, 6.82], [1.203, 8.597, 7.466], [1.874, 0.763, 8.445], [1.94, 2.366, 6.404], [7.19, 6.044, 9.745], [8.146, 6.307, 11.01], [10.326, 4.081, 6.255], [7.068, 9.426, 5.95], [8.041, 10.284, 8.55], [0.317, 2.795, 8.449], [5.282, 8.068, 10.472], [0.232, 0.409, 11.938], [9.375, 7.399, 7.501], [2.1, 6.208, 7.05], [9.219, 7.242, 5.883], [4.06, 9.236, 6.21], [2.875, 1.327, 7.255], [0.36, 1.509, 13.121], [3.12, 4.274, 8.475], [8.546, 5.795, 5.558], [7.842, 3.57, 11.74], [3.825, 6.068, 11.865], [1.636, 7.568, 6.277], [8.139, 7.814, 11.522], [5.764, 4.244, 8.45], [7.565, 3.462, 10.166], [3.513, 2.326, 11.33], [8.265, 1.59, 6.386], [4.188, 8.246, 9.245], [0.461, 6.776, 10.603], [4.638, 2.903, 10.312], [7.69, 10.072, 10.112], [0.289, 7.352, 5.35], [3.415, 0.221, 6.211], [9.645, 5.838, 10.667], [3.042, 9.121, 10.025], [9.588, 9.929, 8.214], [7.642, 5.202, 12.138], [5.544, 10.207, 14.795], [9.427, 9.984, 12.162], [7.849, 1.303, 7.964], [10.303, 8.498, 8.264], [2.657, 5.803, 8.524], [1.547, 6.003, 9.699], [7.112, 9.356, 7.582], [8.732, 4.411, 6.377], [4.313, 8.902, 7.761], [8.168, 8.371, 5.349], [1.069, 1.77, 9.464], [1.558, 9.996, 12.017], [0.027, 8.129, 9.811], [4.19, 2.051, 7.9], [7.878, 3.098, 5.884], [6.394, 8.378, 14.447], [7.678, 4.897, 19.709], [8.088, 8.425, 15.558], [9.929, 6.44, 14.54], [0.699, 3.815, 23.341], [6.928, 5.991, 15.083], [4.201, 3.816, 23.342], [0.7, 9.064, 23.342], [9.452, 1.406, 21.332], [2.779, 6.122, 17.248], [8.766, 4.411, 16.969], [7.7, 9.063, 23.341], [5.882, 7.867, 19.249], [8.275, 2.641, 16.074], [5.842, 4.292, 18.911], [4.202, 9.064, 23.342], [9.612, 8.172, 19.236], [5.951, 9.381, 21.522], [5.949, 1.408, 21.332], [9.452, 9.381, 21.521], [9.466, 6.642, 17.999], [2.709, 9.557, 17.14], [2.691, 2.845, 19.625], [2.45, 7.914, 22.912], [4.197, 6.624, 23.279], [5.879, 6.244, 18.093], [9.452, 2.664, 22.914], [4.621, 2.659, 19.498], [4.201, 5.249, 21.812], [7.703, 3.815, 23.342], [7.703, 6.622, 23.282], [4.202, 1.374, 23.289], [9.477, 4.705, 18.848], [2.45, 4.133, 21.523], [3.828, 8.033, 19.358], [5.866, 7.118, 12.937], [9.452, 4.128, 21.519], [5.951, 2.664, 22.915], [9.452, 7.913, 22.913], [8.165, 0.747, 14.874], [0.701, 6.622, 23.286], [4.202, 0.002, 21.816], [2.445, 6.66, 21.328], [3.966, 5.064, 19.716], [0.702, 1.373, 23.288], [7.736, 8.119, 19.81], [9.384, 9.939, 15.811], [2.432, 9.794, 18.991], [2.453, 1.411, 21.334], [6.908, 2.64, 18.147], [9.554, 1.025, 18.975], [2.451, 2.666, 22.916], [1.174, 8.052, 19.236], [10.163, 2.877, 19.026], [2.485, 6.514, 19.092], [5.952, 4.132, 21.524], [5.952, 6.657, 21.33], [5.882, 0.972, 19.016], [7.754, 0.434, 19.676], [4.734, 4.069, 17.16], [0.899, 5.156, 19.647], [7.702, -0.001, 21.814], [0.7, 5.251, 21.812], [3.543, 2.386, 15.26], [6.341, 2.662, 15.246], [7.701, 1.372, 23.284], [0.702, 0.001, 21.815], [0.527, -0.071, 19.755], [7.703, 5.248, 21.812], [9.454, 6.657, 21.33], [5.951, 7.914, 22.912], [2.452, 9.385, 21.525], [9.381, 3.219, 14.588], [4.875, 1.183, 17.178], [6.035, 5.041, 13.624], [0.99, 4.158, 13.264], [5.018, 7.901, 15.774], [5.893, 9.525, 18.098], [4.346, 5.077, 14.569], [4.529, 9.721, 16.506], [0.273, 8.995, 14.692], [4.174, 0.086, 19.788], [2.809, 4.926, 13.235], [6.937, 9.768, 12.709], [8.623, 6.31, 16.042], [9.496, 9.513, 17.796], [6.564, 1.062, 13.747], [2.192, 1.447, 18.541], [0.658, 7.428, 13.925], [4.806, 2.606, 16.183], [4.474, 6.03, 16.337], [9.454, 1.307, 16.945], [2.071, 6.801, 14.433], [3.592, 3.206, 12.633]]}, "run_times": ["melt and quench of 2 cells with the learned potential PET-MAD, 64 runs (166 atoms): 2,687 to 6,491 s each on 4 vCPUs (AMD EPYC, Intel Xeon).", "r²SCAN relaxation, 128 runs (166 atoms): 112 to 1,077 s each on 16 vCPUs (AMD EPYC, Intel Xeon).", "HSE06 single point, 4 runs (166 atoms): 555 to 1,062 s each on 16 vCPUs (AMD EPYC, Intel Xeon)."]}